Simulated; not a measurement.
{"formula": "KAg3Te2", "space_group": "C2/m", "property": "phonon spectrum", "method": {"name": "harmonic phonons by finite displacements in r²SCAN+rVV10", "program": "Our DFT code for the forces and phonopy 4.13 for the interpolation, with our own scripts for the force constants and sums", "known_error": "In our tests of r²SCAN, 11 of 136 crystals with a measured structure had an imaginary mode, and in 7 crystals whose lowest mode was at 20i to 73i cm⁻¹, VASP's lay within 9 cm⁻¹ of it."}, "notes": ["The force constants are from frozen waves at 6 distinct wavevectors, on a superlattice that is at least 9 Å across.", "The LO–TO splitting is from Born charges and ε∞ found by perturbation theory in our DFT code with r²SCAN.", "The optical frequencies at Γ are without the shift of the longitudinal modes.", "The zone's boundary is listed only where a wave doubles the cell.", "The dispersion's lines are in the reciprocal axes of the conventional cell, and run from Γ up to the wave that doubles the primitive cell. A point with * is interpolated, which is least sure for the lowest branches, and can make a real mode imaginary. At ζ = 0 the longitudinal modes have their shift for that direction. On a superlattice under 10 Å across, a low mode with * can be off by half or more, as one was in our test of HfVGe. A mode with * that lies below the lowest calculated one may be the interpolation's own error.", "A negative frequency is an imaginary one.", "Wavevectors q are in the reciprocal axes of the conventional cell.", "The values leave out spin–orbit coupling.", "The remaining notes are on the crystal's structure and ground state.", "r²SCAN+rVV10 puts Cu's and Ag's filled d levels too high, so such a compound's gap is typically 0.6 to 1.1 eV too narrow, and can close."], "caution": "Some of these results are doubtful; see the notes after them.", "structure": {"cell": {"a": 17.296, "b": 4.528, "c": 9.074, "beta": 113.85}, "sites": [["K", "4i", 0.1337, 0, 0.0481], ["Ag", "4i", 0.0618, 0, 0.414], ["Ag", "4i", 0.3078, 0, 0.5405], ["Ag", "4i", 0.4129, 0, 0.3707], ["Te", "4i", 0.206, 0, 0.7134], ["Te", "4i", 0.4806, 0, 0.7848]], "relaxed_in": "r²SCAN+rVV10", "starting_structure": "a calculated one from the Materials Project"}, "values": {"has_imaginary_modes": true, "most_imaginary_frequency_cm-1": -11, "most_imaginary_at": "q = (1, 0, 1/2)", "highest_frequency_cm-1": 169, "optical_frequencies_at_gamma_cm-1": [5, 18, 18, 36, 38, 40, 54, 54, 56, 70, 71, 72, 74, 74, 80, 80, 83, 84, 96, 101, 102, 104, 116, 120, 122, 124, 128, 132, 133, 138, 139, 158, 160], "highest_longitudinal_frequency_at_gamma_cm-1": 161, "frequencies_at_zone_boundary_cm-1": {"q = (1, 0, 1/2)": [-11, 7, 17, 22, 22, 28, 37, 45, 48, 51, 55, 56, 57, 71, 77, 78, 79, 81, 81, 88, 89, 93, 99, 103, 105, 113, 117, 118, 123, 130, 132, 134, 135, 138, 162, 164], "q = (1, 0, 0)": [-2, 18, 21, 25, 28, 31, 40, 42, 44, 47, 54, 55, 61, 66, 70, 79, 81, 84, 86, 88, 89, 93, 96, 98, 98, 99, 119, 125, 131, 132, 135, 138, 140, 140, 160, 162], "q = (1/2, 1/2, 1/2)": [-2, 16, 28, 31, 36, 36, 44, 45, 49, 58, 61, 65, 68, 69, 70, 71, 77, 77, 84, 90, 93, 95, 107, 114, 115, 118, 124, 127, 128, 130, 132, 141, 144, 146, 156, 169], "q = (1/2, 1/2, 0)": [4, 10, 27, 33, 39, 39, 44, 45, 47, 60, 63, 64, 65, 67, 70, 71, 77, 77, 82, 89, 93, 97, 109, 113, 114, 115, 125, 125, 126, 129, 134, 142, 143, 151, 156, 165], "q = (0, 0, 1/2)": [6, 16, 20, 22, 23, 33, 37, 38, 44, 47, 49, 52, 60, 70, 72, 80, 81, 81, 85, 87, 90, 96, 96, 98, 102, 107, 119, 125, 131, 134, 135, 137, 138, 140, 157, 163]}, "dispersion_cm-1": {"(ζ, 0, 0)": {"ζ = 0": [0, 0, 0, 5, 18, 18, 37, 38, 40, 54, 54, 56, 70, 71, 72, 74, 74, 80, 80, 83, 85, 96, 101, 102, 104, 116, 121, 122, 128, 132, 133, 138, 139, 142, 158, 160], "ζ = 1/2*": [3, 13, 15, 20, 22, 28, 33, 42, 45, 50, 51, 54, 67, 68, 71, 77, 77, 81, 83, 85, 88, 95, 98, 100, 101, 106, 123, 123, 128, 132, 133, 138, 139, 141, 159, 161], "ζ = 1": [-2, 18, 21, 25, 28, 31, 40, 42, 44, 47, 54, 55, 61, 66, 70, 79, 81, 84, 86, 88, 89, 93, 96, 98, 98, 99, 119, 125, 131, 132, 135, 138, 140, 140, 160, 162]}, "(0, ζ, 0)": {"ζ = 0": [0, 0, 0, 18, 18, 21, 36, 38, 40, 54, 56, 56, 70, 71, 74, 74, 77, 80, 80, 83, 84, 96, 101, 104, 116, 119, 120, 122, 124, 128, 132, 133, 139, 143, 158, 160], "ζ = 1/2*": [-12, 14, 31, 34, 36, 38, 43, 46, 47, 60, 62, 64, 66, 68, 68, 71, 74, 81, 83, 89, 93, 97, 106, 112, 115, 120, 121, 125, 130, 130, 132, 142, 144, 151, 156, 165], "ζ = 3/4*": [-17, 20, 22, 30, 39, 40, 45, 45, 46, 50, 53, 60, 67, 71, 72, 76, 77, 83, 84, 87, 91, 102, 104, 105, 109, 110, 117, 123, 128, 131, 134, 134, 137, 149, 160, 163], "ζ = 1": [-2, 18, 21, 25, 28, 31, 40, 42, 44, 47, 54, 55, 61, 66, 70, 79, 81, 84, 86, 88, 89, 93, 96, 98, 98, 99, 119, 125, 131, 132, 135, 138, 140, 140, 160, 162]}, "(0, 0, ζ)": {"ζ = 0": [0, 0, 0, 5, 18, 18, 36, 38, 40, 54, 54, 56, 70, 72, 72, 74, 78, 80, 80, 83, 84, 96, 101, 102, 111, 116, 122, 122, 126, 128, 133, 138, 139, 141, 158, 160], "ζ = 1/4*": [5, 13, 13, 18, 21, 24, 35, 39, 41, 50, 53, 54, 64, 70, 74, 76, 79, 81, 84, 86, 86, 96, 99, 100, 107, 110, 119, 125, 128, 131, 134, 138, 138, 141, 157, 162], "ζ = 1/2": [6, 16, 20, 22, 23, 33, 37, 38, 44, 47, 49, 52, 60, 70, 72, 80, 81, 81, 85, 87, 90, 96, 96, 98, 102, 107, 119, 125, 131, 134, 135, 137, 138, 140, 157, 163]}}, "density_of_states": {"bin_width_cm-1": 10, "percent_of_modes": [1, 3, 5, 7, 8, 5, 9, 9, 8, 6, 6, 5, 8, 9, 4, 3, 3], "percent_imaginary": 2.0}, "mean_frequency_cm-1": null, "zero_point_energy_meV_per_atom": null, "vibrational_entropy_J_per_K_mol_atoms": null, "isochoric_heat_capacity_J_per_K_mol_atoms": null}, "ground_state": {"method": "r²SCAN+rVV10", "program": "our DFT code", "energy_above_hull_meV_per_atom": 0, "magnetic_order": "none"}, "notes_on_the_results": {"notes": ["There are imaginary modes at 3 of the 6 wavevectors that were calculated. The lowest calculated mode is 11i cm⁻¹ at q = (1, 0, 1/2). It has 53% of its kinetic energy on Ag and 42% on Te, and moves the atoms mostly along b. Ag moves furthest. So the crystal would probably distort at 0 K, unless zero-point motion prevents it. Heat can make such a structure stable, which harmonic phonons can't show.", "The sums over the modes don't count as values, since they need every mode to be real. With every imaginary mode, which is 2.0% of all, taken as a real one of the same size, the sums over the zone give a mean frequency of 85 cm⁻¹, a zero-point energy of 15.8 meV per atom, and at 298 K an entropy of 51.9 and a heat capacity of 24.5 J/(K·mol of atoms).", "The remaining notes are on the crystal's structure and ground state.", "Learned potentials relaxed some other structures of this formula and put them higher, and DFT didn't calculate them, so one may still be lower."]}, "run_times": {"this_property": ["Our DFT code, r²SCAN+rVV10 single point, 97 runs: from 32 s (12 atoms, 192 k-points) to 2.7 min (24 atoms, 96 k-points) on 16 vCPUs (Intel Xeon), summing to 2.6 h.", "Our DFT code, r²SCAN DFPT permittivity and Born charges with their ground state (12 atoms, 135 k-points, further k-points of its own for the field's response): 7.9 min on 4 vCPUs (Intel Xeon 6975P-C).", "phonopy, phonon spectrum and thermal properties from given force constants (12 atoms): 5 s on 4 vCPUs (AMD EPYC).", "phonopy, phonon density of states from given force constants (12 atoms): 3 s on 4 vCPUs (AMD EPYC).", "phonopy, phonon dispersion from given force constants (12 atoms): 2 s on 4 vCPUs (AMD EPYC).", "Together these used 42 vCPU-hours."]}}